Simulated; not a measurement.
{"formula": "K3Cr(O2)4", "space_group": "I-42m", "property": "Bader charges", "method": {"name": "r²SCAN, with Bader's analysis of the density", "program": "our DFT code", "known_error": "In our tests on over 100 crystals, our DFT code's and VASP's mean charges of an element differed by 0.01 e in the median, and by about 0.3 e at most, in perchlorates, where our DFT code's match a calculation with all the electrons."}, "notes": ["A Bader charge is not an oxidation state: in a salt it's usually smaller, and in an alloy it also counts how the atoms share the space.", "Our own script averages the atoms' charges, and gives any maximum of the density on a bond between two like atoms of a non-metal or metalloid to those atoms.", "The remaining notes are on the crystal's structure and ground state.", "r²SCAN can choose the wrong magnetic order, or give one to a crystal that really has none."], "caution": "The crystal's structure or ground state is in some doubt; see the notes after the results.", "values": {"mean_charges_e": {"K": 0.88, "Cr": 2.05, "O": -0.59}, "mean_basin_volumes_Å3": {"K": 18.7, "Cr": 6.3, "O": 13.4}}, "structure": {"cell": {"a": 6.698, "c": 7.547}, "sites": [["K", "2a", 0, 0, 0], ["K", "4d", 0, 0.5, 0.25], ["Cr", "2b", 0, 0, 0.5], ["O", "8i", 0.1335, 0.1335, 0.3183], ["O", "8i", 0.2055, 0.2055, 0.485]], "relaxed_in": "r²SCAN", "starting_structure": "a measured one from the Crystallography Open Database"}, "ground_state": {"method": "r²SCAN", "program": "our DFT code", "energy_above_hull_meV_per_atom": 220, "magnetic_order": "ferromagnetic", "kind_of_order_is_decided_in_this_method": false}, "notes_on_the_results": {"notes": ["The remaining notes are on the crystal's structure and ground state.", "The magnetic order is undecided, since the lowest states are too close to rank with confidence.", "The gap depends on the order: in r²SCAN and on the same k-points, another state, with opposed spins and no net moment, has a gap that is 0.07 eV wider.", "Without a U, the gap in r²SCAN of a compound with moments on an open d shell can be several times too narrow."]}, "run_times": {"this_property": ["Our DFT code, r²SCAN single point with Bader charges (12 atoms, 6×6×6 k-mesh, spin-polarised): 42 s on 4 vCPUs (AMD EPYC)."]}}